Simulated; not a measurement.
{"formula": "Li2Ti2(PO4)3", "space_group": "Pbcn", "property": "magnetic ordering temperature, exchange couplings and magnons", "method": {"name": "r²SCAN+U (U = 1.4 eV on Ti) fit to collinear orders' energies, with a classical Monte Carlo", "program": "The DFT code and UppASD 6.0.2", "known_error": "On oxides and fluorides with a U it was mostly too low, and came within a quarter of the measured ordering temperature for 7 of 9 in our first test but only 1 of 11 in a second, where it gave 0.1 to 2 times the measured one, and it was far too high for a ferromagnetic iodide."}, "notes": ["These values belong to the calculated collinear order, which may well not be the real one, and another order would have others.", "The couplings are from the energies of collinear orders, with the relaxed crystal held. 23 runs were made, in cells of up to 152 atoms. The k-meshes have 12 to 24 points.", "The Curie–Weiss temperature is much rougher than an ordering temperature, and can have the wrong sign where couplings compete.", "A coupling's neighbours are the number of such pairs that an atom of its first site has, on average.", "With the same couplings, quantum spins S would have mean-field and Curie–Weiss temperatures (S + 1)/S times as large as these classical ones.", "With a U the couplings and magnons may still be too strong. Classical spins order too low, which can hide that in the temperature.", "The remaining notes are on the crystal's structure and ground state.", "r²SCAN+U can choose the wrong magnetic order, or give one to a crystal that really has none.", "A U can give moments to a compound with one d electron that really has none, as it does the metal SrVO₃, and VO₂, whose ions really pair."], "caution": "The crystal's structure or ground state is in some doubt; see the notes after the results.", "structure": {"cell": {"a": 12.077, "b": 8.62, "c": 8.664}, "sites": [["Li", "8d", 0.1834, 0.2154, 0.2234], ["Ti", "8d", 0.1124, 0.2533, 0.5378], ["P", "4c", 0, 0.4593, 0.25], ["P", "8d", 0.1465, 0.1048, 0.896], ["O", "8d", 0.0295, 0.1543, 0.9412], ["O", "8d", 0.0658, 0.4423, 0.6364], ["O", "8d", 0.0826, 0.3528, 0.3341], ["O", "8d", 0.1568, 0.0725, 0.3945], ["O", "8d", 0.1758, 0.1665, 0.7339], ["O", "8d", 0.2269, 0.1732, 0.0158]], "relaxed_in": "r²SCAN+U (U = 1.4 eV on Ti)", "starting_structure": "a measured one from the Crystallography Open Database"}, "values": {"curie_temperature_K": null, "mean_field_temperature_K": null, "curie_weiss_temperature_K": 183, "model_keeps_the_order": true, "magnon_bandwidth_meV": null, "mean_spins_with_what_they_induce_μB": {"Ti": 0.5}, "chief_couplings": [{"pair": "Ti–Ti", "distance_Å": 4.57, "neighbours": 1, "J_meV": 46.0}, {"pair": "Ti–Ti", "distance_Å": 5.09, "neighbours": 1, "J_meV": 2.6}, {"pair": "Ti–Ti", "distance_Å": 6.07, "neighbours": 2, "J_meV": -1.1}, {"pair": "Ti–Ti", "distance_Å": 6.07, "neighbours": 2, "J_meV": 0.44}]}, "ground_state": {"method": "r²SCAN+U", "program": "dft", "energy_above_hull_meV_per_atom": 0, "magnetic_order": "ferromagnetic", "kind_of_order_is_decided_in_this_method": false}, "notes_on_the_results": {"notes": ["They are fitted to E = −Σ J e·e over pairs of unit vectors, so a positive J favours parallel spins. There are 15 couplings, out to 8.9 Å, which take in those of longer bonds. Of the couplings, 11 are too small to tell from none, and taken as none. The fit misses the energies by 0.23 meV per spin, where those energies span 50 meV per spin.", "All of one atom's couplings add up to: Ti +47.3 meV.", "In the model this order is stable against every small turn, so no spiral, canting or other order lies lower.", "In a classical Monte Carlo (UppASD) it is disordered even at a twenty-fifth of the 183 K of mean field, so no ordering temperature or magnons are given. Its couplings of over a twentieth of the strongest join the spins only into chains.", "The remaining notes are on the crystal's structure and ground state.", "The magnetic order is undecided, since the lowest states are too close to rank with confidence."]}, "run_times": {"this_property": ["r²SCAN+U single point, 23 runs (spin-polarised): from 33 s (76 atoms, 24 k-points) to 2.7 min (152 atoms, 12 k-points) on 16 vCPUs, summing to 32 min.", "UppASD, classical Heisenberg Monte Carlo temperature scan with the model's ground state and spin waves (8 spins and 24 couplings per cell, supercells of some thousands of spins): 9 s on 16 vCPUs (AMD EPYC).", "Together these used 8.6 vCPU-hours."]}}